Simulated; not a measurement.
{"material": "amorphous In₈₈Si₆Zn₆ oxide", "nominal_atomic_percent": {"In": 35.2, "O": 60.0, "Si": 2.4, "Zn": 2.4}, "how_its_cells_were_made": "The learned potential PET-MAD-S 1.6 cooled 6 melts of about 101 atoms (starting temperature 3000 to 3500 K) at 65 to 210 K/ps, with its pressure corrected to DFT's, to 45% of their starting temperature, and then to 300 K in a few ps. VASP, in r²SCAN+rVV10 without spin, then relaxed each glass's atoms and volume at 0 K. Springs kept the hot anions from pairing. So fast a quench leaves more disorder than a real glass has, and the composition may really crystallise or unmix.", "cell": "Number 1 of 6. One cell's values scatter about the glass's.", "atoms_in_the_cell": {"In": 36, "O": 61, "Si": 2, "Zn": 3}, "structure": {"method": "A learned potential's quench, last relaxed in r²SCAN+rVV10 by our DFT code.", "cubic_cell_side_angstrom": 10.994, "positions_angstrom": {"In": [[9.01, 0.02, 0.13], [3.41, 10.4, 1.31], [8.33, 4.89, 9.67], [6.11, 5.64, 0.89], [8.88, 1.18, 3.9], [0.49, 9.27, 2.49], [10.56, 6.24, 4.2], [0.49, 9.52, 9.97], [6.16, 3.17, 8.25], [3.24, 4.75, 2.88], [3.08, 1.33, 4.12], [2.74, 7.62, 4.11], [6.68, 9.4, 1.6], [0.29, 10.3, 5.54], [5.55, 8.6, 6.62], [0.62, 1.49, 1.78], [9.19, 3.35, 6.83], [9.49, 7.11, 1.12], [4.05, 5.48, 9.23], [8.09, 0.11, 7.37], [5.96, 2.27, 1.49], [10.32, 2.5, 9.86], [1.09, 1.1, 7.74], [3.17, 2.45, 10.18], [9.89, 7.64, 7.3], [2.45, 7.3, 0.45], [0.89, 4.92, 7.61], [6.14, 3.61, 4.31], [4.43, 0.53, 7.31], [5.68, 10.74, 4.28], [9.05, 3.66, 1.77], [7.72, 8.4, 9.66], [8.59, 8.87, 4.47], [7.38, 5.87, 6.65], [2.42, 8.25, 7.38], [0.8, 3.25, 4.68]], "O": [[0.38, 7.82, 0.5], [2.91, 1.15, 8.61], [6.08, 1.11, 8.46], [2.58, 9.48, 10.63], [6.39, 10.54, 6.26], [4.44, 6.64, 3.32], [10.41, 2.52, 3.21], [9.29, 5.49, 7.83], [7.19, 7.8, 7.63], [9.02, 1.4, 6.01], [4.14, 5.31, 7.16], [4.64, 6.68, 10.9], [1.28, 2.5, 0.08], [6.52, 5.22, 8.55], [7.03, 0.55, 0.84], [2.13, 3.78, 6.31], [6.34, 8.29, 4.62], [0.82, 6.88, 7.02], [0.02, 10.57, 0.86], [8.01, 10.5, 9.31], [4.15, 4.11, 4.74], [10.46, 4.5, 5.56], [0.99, 8.62, 4.6], [2.03, 0.2, 2.67], [9.86, 8.34, 9.22], [6.59, 5.72, 4.6], [4.83, 3.62, 9.93], [2.39, 5.34, 1.08], [2.16, 2.9, 3.13], [7.63, 2.69, 3.1], [4.55, 2.7, 6.84], [10.29, 10.64, 3.74], [4.94, 9.81, 2.56], [2.1, 4.48, 9.29], [7.33, 3.93, 0.51], [7.61, 10.45, 3.47], [2.48, 8.49, 2.2], [8.51, 9.04, 0.7], [3.75, 7.86, 5.88], [6.77, 7.19, 2.3], [2.83, 7.29, 9.19], [8.99, 7.0, 5.48], [9.69, 5.46, 2.42], [9.86, 7.99, 3.03], [7.18, 3.72, 6.23], [1.11, 9.89, 7.53], [9.62, 1.89, 0.77], [4.34, 1.16, 0.46], [5.87, 9.26, 10.57], [8.38, 2.87, 8.79], [5.16, 1.69, 3.57], [0.04, 2.96, 7.91], [3.84, 10.91, 5.38], [1.62, 5.79, 3.96], [10.15, 4.46, 10.74], [4.26, 9.48, 8.01], [5.22, 4.17, 2.21], [9.38, 9.6, 6.34], [7.88, 6.59, 10.8], [10.69, 0.49, 9.26], [1.22, 1.24, 5.58]], "Si": [[3.74, 4.02, 6.31], [5.98, 6.95, 3.72]], "Zn": [[1.06, 4.57, 0.01], [6.09, 0.21, 10.13], [4.25, 8.64, 9.77]]}}, "density": {"method": "The volume that VASP's r²SCAN+rVV10 gave after the learned potential's quench.", "known_error": "It was 4% from the measured density (root mean square) in 45 oxide glasses and dense films.", "g_per_cm3": 6.7}, "thermal_conductivity": {"method": "Calculated by the harmonic theory of Allen and Feldman, in r²SCAN+rVV10 without spin, by our plane-wave PAW DFT code. That relaxed the cell's atoms again at its volume, to 0.003 eV/Å, and found its force constants by perturbation theory, at 500 eV and Γ. They were interpolated to 4×4×4 wavevectors, with the long-ranged forces of the Born charges. A mode's diffusivity sums its couplings to the others by the heat flux, and we gave that sum's delta function a Gaussian's standard deviation of 0.97 meV, which is four spacings of the lower half of the modes. The modes have Bose–Einstein statistics, and the structure is frozen at every temperature. Anharmonicity, the long free paths of sound waves, any electrons' heat and a film's interfaces are left out.", "known_error": "It usually reads low, and it failed its check on films. For about 55 bulk oxide glasses at room temperature, it gave a median 0.8 of the measured value, and 0.65 to 1.1 for eight in ten. About a quarter of those were measured as diffusivities, which we multiplied by our own heat capacities. For 19 oxide and nitride films the median was 0.8 too, but that range was 0.5 to 1.6, and it predicted the changes between one laboratory's films no better than assuming none. In–Zn and In–Ga–Zn oxides read 0.45 to 0.75, and no oxide of Hf or Zr could be checked. Other temperatures are nearly unchecked, and the cold values can be much lower still, as Si₃N₄'s was at 100 K.", "at_300_k_w_per_m_k": 0.787, "along_x_y_and_z_at_300_k_w_per_m_k": [0.78, 0.797, 0.785], "by_temperature_w_per_m_k": {"100 K": 0.453, "150 K": 0.59, "200 K": 0.682, "250 K": 0.745, "300 K": 0.787, "400 K": 0.838, "500 K": 0.865, "600 K": 0.881}}, "dielectric_response": {"method": "Perturbation theory in r²SCAN+rVV10 by our DFT code, on a shifted 2×2×2 mesh, with the ions' part from the harmonic modes at Γ. One soft mode can dominate that part in a cell.", "known_error": "These weren't themselves checked against measurements. In 356 oxide cells both constants were a median 2% above those of a method in VASP, whose static constant erred by about 25% against measured oxides. That one was 1.6 to 1.8 times too high for five of nine films with much La or Zr, and only 0.4 to 0.6 of the four highest measured constants, those of Nb₂O₅, SrTa₂O₆, LaLuO₃ and a bismuth borate.", "electronic_dielectric_constant": 4.45, "static_dielectric_constant": 20.2, "mean_born_charges_e": {"In": 3.28, "O": -2.14, "Si": 3.28, "Zn": 2.07}}, "notes_on_the_results": {"remarks": ["1 of the 6 melts showed Bragg peaks at first, and ended amorphous only when cooled again, faster."]}, "run_times": ["r²SCAN+rVV10 relaxation, perturbation theory with a field and Allen–Feldman sums in our DFT code (102 atoms): 743 s on 16 vCPUs (AMD EPYC)."]}